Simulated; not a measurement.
{"formula": "C12H12Cl2CuN8O8", "space_group": "C2/m", "property": "refractive index and optical absorption", "method": {"name": "r²SCAN+rVV10 by independent particles, moved to HSE06's gap, without excitons, local fields, phonons or spin–orbit coupling", "program": "dft", "known_error": "We have no test on magnets, and in our tests on 54 other crystals with direct gaps over 1.2 eV, it missed the refractive index measured below the gap by 3% on average."}, "notes": ["The onsets share the error of HSE06's gap. In our tests on nine magnetic oxides of copper, HSE06's gap was always wider than the measured one, by 1.4 eV on average.", "Coordinates of k are in the reciprocal axes of the conventional cell.", "The remaining notes are on the crystal's structure and ground state.", "Without a U, the gap in r²SCAN+rVV10 of a compound with moments on an open d shell can be several times too narrow.", "r²SCAN+rVV10 can choose the wrong magnetic order, or give one to a crystal that really has none."], "caution": "Some of these results are doubtful; see the notes after them.", "values": {"refractive_index_at_long_wavelengths": 1.73, "electronic_permittivity": 2.98, "refractive_index_at_589_nm": 1.76, "refractive_index_at_589_nm_by_polarisation": {"along a": 1.54, "perpendicular to the ab plane": 1.8, "along b": 1.91}, "birefringence_at_long_wavelengths": 0.331, "birefringence_at_589_nm": 0.365, "abbe_number": 34, "onset_of_direct_absorption_at_1_per_μm_eV": 4.93, "onset_above_band_gap_eV": 2.03, "onset_of_direct_absorption_at_10_per_μm_eV": 5.19, "direct_absorption_at_589_nm_per_μm": 0, "efficiency_of_an_ideal_solar_cell_0.5_μm_thick_by_direct_absorption_percent": 0.3}, "structure": {"cell": {"a": 12.655, "b": 10.387, "c": 7.372, "beta": 117.67}, "sites": [["Cu", "2a", 0, 0, 0], ["C", "8j", 0.0528, 0.2509, 0.2591], ["C", "8j", 0.1114, 0.0691, 0.4207], ["C", "8j", 0.1468, 0.1634, 0.5671], ["O", "4i", 0.406, 0, 0.3165], ["O", "4i", 0.368, 0, -0.03], ["O", "8j", 0.2401, 0.1142, 0.0678], ["N", "8j", 0.0534, 0.1254, 0.229], ["N", "8j", 0.1091, 0.2764, 0.4608], ["H", "8j", 0.0131, 0.3247, 0.1447], ["H", "8j", 0.1143, 0.3641, 0.5262], ["H", "8j", 0.1919, 0.1608, 0.732], ["Cl", "4i", 0.3116, 0, 0.1017]], "relaxed_in": "r²SCAN+rVV10", "starting_structure": "a measured one from the Crystallography Open Database"}, "ground_state": {"method": "r²SCAN+rVV10", "program": "dft", "energy_above_hull_meV_per_atom": 543, "magnetic_order": "ferromagnetic", "kind_of_order_is_decided_in_this_method": false}, "notes_on_the_results": {"notes": ["Every transition is moved up by 1.52 eV, which makes the least direct gap 2.91 eV, as in HSE06. That is also its band gap, to within 0.02 eV.", "The transition across r²SCAN+rVV10's least direct gap, at the zone-boundary point k = (0, 0, 0.5), is forbidden or nearly so: its Kane energy 2|p|²/m is under 0.01 eV. The first transition at that point whose mean Kane energy is 1 eV or more lies 2.57 eV higher.", "Direct absorption that is under 1 per μm, but can still matter in a thick piece, begins at the least direct gap of 2.91 eV.", "Some polarisation reaches 1 per μm at 4.92 eV, and each has done so by 5.58 eV. But they don't all reach it at once until 5.97 eV.", "Up to 10 eV, the mean ε₂, smoothed by 0.1 eV, has 5 peaks, of which the lowest in energy and the most prominent are 2.4 at 6.2 eV, 3.3 at 6.7 eV, 2.2 at 7.9 eV and 1.3 at 9.0 eV.", "Sunlight (AM1.5G) offers 2.5 mA/cm² above the band gap of 2.90 eV, of which a film 500 nm thick on a mirror, with no reflection at its front, absorbs 0.1. With only the radiative loss of a perfect absorber with that gap, a film's efficiency would be 0.3%. That is as uncertain as the absorption near the edge.", "The shift exceeds the gap that it corrects, so the strength of the absorption near the edge is uncertain. Where that absorption is strong, the index is uncertain too, even at long wavelengths. In a magnet one shift for all transitions is crude, and those within an ion's own shell, which colour many such crystals, are missing. Local fields, which are strong in a molecule or a molecular ion, would lower the index most along its bonds, and can halve the birefringence, though they hardly changed a carbonate's.", "The remaining notes are on the crystal's structure and ground state.", "The crystal's relaxation moved far from the starting structure.", "Its volume ends 7% smaller than in the measured structure from which it began. The calculation leaves out thermal and zero-point expansion.", "The magnetic order is undecided, since the lowest states are too close to rank with confidence. The spins lie 7.4 Å or more apart and hardly couple, so they would be paramagnetic at all but the lowest temperatures."]}, "run_times": {"this_property": ["HSE06 single point with band energies (43 atoms, 18 k-points, bands at 5 k-points, spin-polarised): 53 s on 16 vCPUs (AMD EPYC).", "r²SCAN+rVV10 single point with independent-particle optics (43 atoms, 96 k-points, 195 bands, k·p interpolation between the k-points, spin-polarised): 2.8 min on 16 vCPUs (Intel Xeon).", "r²SCAN+rVV10 single point with independent-particle optics (43 atoms, 96 k-points, 1 k-point for the optics, 52 empty bands, spin-polarised): 88 s on 16 vCPUs (AMD EPYC).", "Together these used 82 vCPU-minutes."]}}